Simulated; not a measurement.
{"formula": "PbZrO3", "space_group": "Pm-3m", "property": "phonon-limited carrier mobility", "of": {"carriers": "electrons"}, "method": {"name": "An attempt at the iterated Boltzmann equation with all phonons and electron–phonon matrix elements in PBEsol at the structure given, dipoles and quadrupoles included, on bands that our own script fitted to HSE06's, with spin–orbit coupling in the bands but not in the permittivities", "program": "ABINIT 10.8.3, and our DFT code for HSE06's bands", "known_error": "In our tests it found imaginary phonons in several crystals that exist at 300 K, among them halides of silver and thallium, and cubic perovskites."}, "notes": ["In an oxide whose conduction band is made of d states, as this one's may be, the electrons drag a distortion of the lattice along. This calculation leaves that out, and gave two such oxides five and eight times their measured mobilities.", "Spin–orbit coupling, which the permittivities lack, can bring the bands' edges up to about 1 eV closer with so heavy an element, so the electronic permittivity may be too low.", "The remaining notes are on the crystal's structure and ground state.", "The gap in r²SCAN is typically 20 to 30% too narrow, by our tests.", "With spin–orbit coupling a gap in r²SCAN is usually too narrow, so it needn't be nearer the real one than the gap without."], "caution": "Some of these results are doubtful; see the notes after them.", "structure": {"cell": {"a": 4.16}, "sites": [["Pb", "1a", 0, 0, 0], ["Zr", "1b", 0.5, 0.5, 0.5], ["O", "3c", 0, 0.5, 0.5]], "relaxed_in": "r²SCAN", "starting_structure": "a calculated one from the Materials Project"}, "values": {"drift_mobility_300K_cm2_per_V_s": null}, "ground_state": {"method": "r²SCAN", "program": "our DFT code", "energy_above_hull_meV_per_atom": 92, "magnetic_order": "none"}, "notes_on_the_results": {"notes": ["No value is given, since the crystal has imaginary phonons in PBEsol at this structure, which wasn't relaxed in PBEsol. The crystal may distort, or be held by its atoms' own motion, or PBEsol may be wrong at this structure.", "The run's numbers follow all the same, and may be far off. Its mobility at 300 K came out at 62 cm²/(V s). The imaginary phonons, which reach about 22i meV, are left out of the scattering. Real phonons near zero energy scatter too strongly, since nothing here stiffens them as the atoms' own motion would at 300 K.", "The electrons lie in three valleys at X.", "Averaged over the electrons at 300 K, their conductivity mass is 0.32 mₑ and their density-of-states mass, for all the valleys together, 0.68 mₑ. The mobility and that conductivity mass imply that they lose their momentum every 11 fs.", "With PBEsol's gap widened by 1.34 eV, as much as HSE06 widens it, and without spin–orbit coupling, the electronic permittivity is 5.8. The highest phonon has 102 meV.", "With a third as many wavevectors for the carriers, the mobility is 11% higher, so a finer mesh would probably lower it further.", "The remaining notes are on the crystal's structure and ground state.", "Another structure of this formula, a measured one (COD 2003071) in space group Pbam, lies 58 meV per atom below the crystal."]}, "run_times": {"this_property": ["ABINIT, PBEsol search for band valleys with its ground state (5 atoms, bands with spin–orbit coupling): 6.9 min on 32 vCPUs (AMD EPYC).", "ABINIT, PBEsol DFPT electron–phonon coupling with its ground state and iterative Boltzmann mobilities, completed despite an imaginary phonon (5 atoms, 4×4×4 q-mesh, k-meshes up to 46×46×46 near the band edge, bands with spin–orbit coupling): 28 min on 60 vCPUs (AMD EPYC)."]}}